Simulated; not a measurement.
{"formula": "BaZnPF", "space_group": "P4/nmm", "property": "point defect", "of": {"defect": "P on F's site"}, "method": {"name": "DD-RSH-CAM supercell at one k-point, with the atoms held where r²SCAN left them after a search in PBEsol, and corrected for its size", "program": "VASP 6.6.1, with our DFT code for the band gap and the permittivities, and pydefect 0.10.1 for the correction"}, "notes": ["Charges from 0 to −2 were calculated, in a supercell of 64 atoms whose images lie 11.7 Å apart. There, at one mean-value k-point, away from Γ, VASP relaxed ten defect structures with PBEsol, and then, with r²SCAN, the best at each charge that the defect held. A relaxation stops, often at its first step in the second functional, once it is predicted to gain under 4 meV more in the first or 8 meV in the second, and that gain is counted. One that runs out of steps may have up to 50 meV left. The size correction (after Kumagai and Oba) uses a static permittivity of 12.8 to 17.4 by axis.", "Each charge's spin was chosen at a k-point that splits degenerate levels, and in PBEsol unless another came close there, so a higher one may be the true one. Only the nearest neighbours are listed, so longer bonds may be left out.", "In our tests on seven alkali halides, DD-RSH-CAM's gap was within 0.45 eV of the measured one in five, and 0.8 and 1.3 eV too wide in the two fluorides. So this gap may be too wide, and levels may lie nearer one edge or both than is given."], "values": {"host_band_gap_eV": 1.74, "stable_charges": [0, -1], "further_charges_may_be_stable": true, "transition_levels": [{"charges": "0/-1", "above_valence_band_eV": 1.22, "below_conduction_band_eV": 0.52}]}, "structure": {"origin_choice": 2, "cell": {"a": 4.141, "c": 9.497}, "sites": [["Ba", "2c", 0.25, 0.25, 0.3312], ["Zn", "2a", 0.75, 0.25, 0], ["P", "2c", 0.25, 0.25, 0.8531], ["F", "2b", 0.75, 0.25, 0.5]], "relaxed_in": "r²SCAN", "starting_structure": "a measured one from the Crystallography Open Database"}, "ground_state": {"method": "r²SCAN", "program": "our DFT code", "energy_above_hull_meV_per_atom": 0, "magnetic_order": "none"}, "notes_on_the_results": {"notes": ["VASP then ran DD-RSH-CAM on three of the defect's structures and on the perfect cell, with the atoms held. Those are the states that were stable in r²SCAN or might become so, and the hybrid hasn't tested any other charge. The valence-band top is the perfect cell's highest level, moved by r²SCAN's step from its k-point to the true top, and the gap of 1.7 eV is DD-RSH-CAM's by our DFT code. DD-RSH-CAM's share of exact exchange falls from 100% at short range to 16% at long range, which is the inverse of the crystal's electronic permittivity, and is half way between at 0.4 Å.", "As the Fermi level rises through the gap, the defect's charge goes from 0 to −1. (0/−1) lies 1.22 eV above the valence-band top and 0.52 eV below the conduction-band bottom. No positive state was found to be stable in the gap.", "Counting from the valence-band top, the study from r²SCAN's energies, in HSE06's gap of 1.2 eV, has (0/−1) at 0.96 eV. That puts (0/−1) 0.27 eV below HSE06's conduction-band bottom.", "At a charge of −1, with one unpaired electron and 71% of the atoms' spin on one P, it has 4 Ba at 2.79 to 2.84 Å and 4 F at 2.99 to 3.14 Å, where F had 4 Ba at 2.62 Å and 4 F at 2.93 Å. At a charge of 0, with two unpaired electrons and 74% of the atoms' spin on one P, it has 4 Ba at 2.90 to 2.94 Å and 4 F at 2.94 Å, where F had 4 Ba at 2.62 Å and 4 F at 2.93 Å.", "No run was made at a positive charge, since the search stops where PBEsol shows no level of the defect's own for more holes, so such a state isn't ruled out.", "The remaining notes are on the crystal's structure and ground state.", "At its size, the gap in r²SCAN is typically 20 to 40% too narrow, by our tests, and can be under half the real one."], "on_the_method": {"known_error": "This sort of defect wasn't checked systematically, but donors' levels deeper than 0.1 eV were 0.4 eV from measured ones on average, and anion vacancies' 0.2 eV."}}, "run_times": {"this_property": ["Our DFT code, r²SCAN DFPT permittivity and Born charges with their ground state (8 atoms, 256 k-points, further k-points of its own for the field's response): 37 s on 16 vCPUs (AMD EPYC).", "Our DFT code, RPA@r²SCAN dielectric matrix at one q-point with its ground state (8 atoms, 4 k-points, 679 empty bands, 150 eV screening cutoff): 15 s on 16 vCPUs (Intel Xeon).", "Our DFT code, DD-RSH-CAM single point (8 atoms, 147 k-points): 35 s on 16 vCPUs (Intel Xeon).", "Our DFT code, r²SCAN single point (8 atoms, 64 k-points): 8 s on 4 vCPUs (AMD EPYC).", "Our DFT code, HSE06 single point (8 atoms, 147 k-points): 25 s on 16 vCPUs (Intel Xeon).", "Our DFT code, r²SCAN single point with band energies (8 atoms, 147 k-points, bands at 4 k-points): 6 s on 4 vCPUs (Intel Xeon).", "Our DFT code, r²SCAN DFPT Γ-point phonons, permittivity and Born charges with their ground state (8 atoms, 256 k-points, further k-points of its own for the field's response): 48 s on 16 vCPUs (AMD EPYC).", "pydefect, finite-size charge corrections, 9 runs: 2 to 3 s each on 4 vCPUs, summing to 23 s.", "Its runs, timed or not, include those on the perfect crystal, and the semilocal search for the defect's structures."]}}